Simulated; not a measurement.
{"formula": "NiPd3Ga", "space_group": "C2/m", "property": "electric field gradients and quadrupole couplings", "method": {"name": "r²SCAN", "program": "our DFT code", "known_error": "These runs use our DFT code's usual PAW data, as the ground state did."}, "notes": ["The gradients are for atoms at rest. Vzz is the tensor's principal value of largest size. A coupling is the size of eQVzz/h, for the isotope's tabulated quadrupole moment Q (Stone, IAEA, INDC(NDS)-0833, 2021). A site's number counts its element's sites in the structure's order.", "The gradients are those of the magnetic state, whose order, uneven filling of the orbitals or slight distortion can give a site a gradient or an asymmetry that the structure's symmetry forbids. Where it makes a site's atoms differ, the largest is given. An NQR line leaves out the hyperfine field of that order, which would split it.", "The remaining notes are on the crystal's structure and ground state.", "r²SCAN can give a metal moments that are too large, or that the real one lacks, and can choose the wrong order."], "caution": "Some of these results are doubtful; see the notes after them.", "structure": {"cell": {"a": 14.655, "b": 2.818, "c": 6.932, "beta": 103.69}, "sites": [["Ni", "4i", 0.2157, 0, 0.3594], ["Pd", "4i", 0.1971, 0, 0.8441], ["Pd", "4i", 0.4021, 0, 0.9118], ["Pd", "4i", 0.4036, 0, 0.4928], ["Ga", "4i", 0.0189, 0, 0.7606]], "relaxed_in": "r²SCAN", "starting_structure": "a calculated one from the Alexandria database"}, "values": {"sites": {"Ni": {"Vzz_1e21_V_per_m2": 1.81, "asymmetry": 0.45, "isotope": "61Ni", "quadrupole_coupling_size_MHz": 7.09, "highest_NQR_line_MHz": 3.66}, "Pd1": {"Vzz_1e21_V_per_m2": 3.11, "asymmetry": 0.66, "isotope": "105Pd", "quadrupole_coupling_size_MHz": 49.6, "highest_NQR_line_MHz": 13.9}, "Pd2": {"Vzz_1e21_V_per_m2": 0.85, "asymmetry": 0.96, "isotope": "105Pd", "quadrupole_coupling_size_MHz": 13.6, "highest_NQR_line_MHz": 3.61}, "Pd3": {"Vzz_1e21_V_per_m2": 2.01, "asymmetry": 0.67, "isotope": "105Pd", "quadrupole_coupling_size_MHz": 32.0, "highest_NQR_line_MHz": 8.96}, "Ga": {"Vzz_1e21_V_per_m2": 4.55, "asymmetry": 0.76, "Vzz_axis": "along b (towards a neighbouring Ga)", "isotope": "69Ga", "quadrupole_coupling_size_MHz": 18.8, "highest_NQR_line_MHz": 10.3}}}, "ground_state": {"method": "r²SCAN", "program": "our DFT code", "energy_above_hull_meV_per_atom": 85, "magnetic_order": "ferromagnetic", "kind_of_order_is_decided_in_this_method": false}, "notes_on_the_results": {"notes": ["The gradient at Pd1, Pd2 and Pd3 is what is left of large parts that cancel. In our repeats of gradients over 0.3 × 10²¹ V/m² that passed our other checks, our DFT code's and VASP's sizes differed by over a quarter at 3 of 36 sites of Pd.", "The gradient at Ni is less sure than the known error says. In our repeats of gradients over 0.3 × 10²¹ V/m² that passed our other checks, our DFT code's and VASP's sizes differed by over a quarter at 17 of 48 sites of Ni, against 4% of the sites of most other elements.", "At Ni, Pd1, Pd2 and Pd3, a coarser mesh of k-points may change the gradient by up to a quarter, or by 0.04 × 10²¹ V/m² where it is small.", "Where the asymmetry is near 1, Vzz's sign and axis say little.", "The remaining notes are on the crystal's structure and ground state.", "The magnetic order is undecided, since the lowest states are too close to rank with confidence."]}, "run_times": {"this_property": ["Our DFT code, r²SCAN single point with electric field gradients (10 atoms, 3,000 k-points, spin-polarised): 5.8 min on 16 vCPUs (Intel Xeon).", "Our DFT code, r²SCAN single point with electric field gradients on a coarser k-mesh as a check (10 atoms, 1,536 k-points, spin-polarised): 3.2 min on 16 vCPUs (Intel Xeon).", "Together these used 2.4 vCPU-hours."]}}